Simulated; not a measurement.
{"material": "amorphous Hf₅₁Nb₃₁Y₁₈ oxide", "nominal_atomic_percent": {"Hf": 16.64, "Nb": 10.11, "O": 67.37, "Y": 5.87}, "how_its_cells_were_made": "The learned potential PET-MAD-S 1.6 cooled 6 melts of about 100 atoms (starting temperature 4200 to 4500 K) at 92 to 99 K/ps, with its pressure corrected to DFT's, to 45% of their starting temperature, and then to 300 K in a few ps. VASP, in r²SCAN+rVV10 without spin, then relaxed each glass's atoms and volume at 0 K. Springs kept the hot anions from pairing. So fast a quench leaves more disorder than a real glass has, and the composition may really crystallise or unmix.", "cell": "Number 4 of 6. One cell's values scatter about the glass's.", "atoms_in_the_cell": {"Hf": 17, "Nb": 10, "O": 68, "Y": 6}, "structure": {"method": "A learned potential's quench, last relaxed in r²SCAN+rVV10 by our DFT code.", "cubic_cell_side_angstrom": 10.854, "positions_angstrom": {"Hf": [[2.8, 7.4, 7.85], [7.97, 10.1, 3.23], [6.44, 4.76, 1.09], [6.41, 7.16, 3.53], [8.57, 4.75, 5.54], [1.86, 9.94, 0.86], [7.71, 3.88, 8.83], [5.88, 7.09, 9.1], [0.37, 6.02, 4.33], [0.78, 9.76, 7.16], [3.78, 4.35, 7.48], [0.25, 2.27, 7.4], [10.48, 4.39, 1.62], [0.19, 7.96, 9.88], [3.67, 5.6, 4.41], [9.19, 2.31, 3.74], [0.55, 4.72, 9.4]], "Nb": [[8.21, 1.06, 6.58], [1.97, 2.83, 4.07], [8.86, 6.95, 1.34], [10.62, 1.35, 0.2], [5.39, 9.23, 0.77], [4.93, 1.66, 8.92], [3.22, 0.8, 6.27], [7.13, 1.55, 0.91], [3.2, 6.38, 0.62], [0.16, 10.46, 4.04]], "O": [[3.49, 1.65, 4.42], [6.96, 5.51, 9.93], [7.74, 6.42, 4.84], [7.66, 3.56, 4.2], [4.7, 4.29, 5.62], [1.62, 2.34, 5.92], [7.54, 3.18, 0.01], [6.68, 1.38, 5.63], [7.49, 4.78, 7.13], [9.12, 8.19, 10.78], [6.87, 10.3, 1.47], [8.5, 5.03, 1.61], [1.59, 9.7, 2.81], [0.15, 3.29, 10.83], [9.46, 2.71, 5.99], [3.37, 6.43, 2.38], [10.47, 9.09, 5.26], [1.32, 3.5, 2.33], [8.38, 8.12, 2.77], [10.22, 0.48, 6.98], [1.8, 7.87, 0.42], [4.78, 7.31, 4.77], [9.04, 0.4, 4.66], [2.19, 8.53, 6.36], [0.0, 1.42, 9.27], [4.28, 10.3, 5.39], [3.85, 10.21, 0.53], [10.31, 5.96, 10.8], [3.59, 3.74, 3.2], [1.8, 3.75, 8.16], [6.54, 8.86, 10.04], [5.63, 3.42, 8.63], [6.85, 6.86, 1.38], [9.62, 2.46, 1.77], [6.07, 0.85, 10.32], [1.7, 10.64, 5.24], [0.13, 10.02, 10.74], [7.12, 9.06, 4.76], [10.5, 6.45, 2.46], [9.86, 3.88, 8.41], [8.75, 0.71, 0.05], [1.89, 0.55, 7.64], [7.85, 1.89, 8.23], [4.52, 4.89, 0.53], [10.13, 4.24, 3.82], [2.01, 7.03, 4.27], [4.13, 5.86, 8.82], [7.54, 1.3, 2.84], [10.02, 8.73, 8.2], [10.09, 6.16, 5.93], [5.75, 5.27, 3.11], [5.71, 2.73, 1.69], [3.01, 5.91, 6.48], [3.96, 2.33, 7.16], [4.68, 0.13, 7.81], [1.77, 4.59, 4.74], [4.57, 8.26, 8.02], [9.87, 10.29, 2.52], [3.54, 2.05, 9.98], [4.58, 7.58, 10.81], [1.09, 6.52, 8.72], [5.12, 8.65, 2.53], [2.01, 4.97, 0.13], [1.52, 1.1, 0.99], [7.81, 10.17, 7.28], [0.37, 1.55, 3.8], [7.09, 7.64, 7.64], [1.69, 8.96, 8.83]], "Y": [[3.13, 8.85, 4.25], [8.71, 7.99, 6.25], [3.14, 3.17, 1.0], [8.4, 9.88, 9.46], [5.57, 2.9, 4.09], [5.78, 9.38, 6.64]]}}, "density": {"method": "The volume that VASP's r²SCAN+rVV10 gave after the learned potential's quench.", "known_error": "It was 4% from the measured density (root mean square) in 45 oxide glasses and dense films.", "g_per_cm3": 7.25}, "thermal_conductivity": {"method": "Calculated by the harmonic theory of Allen and Feldman, in r²SCAN+rVV10 without spin, by our plane-wave PAW DFT code. That relaxed the cell's atoms again at its volume, to 0.003 eV/Å, and found its force constants by perturbation theory, at 500 eV and Γ. They were interpolated to 4×4×4 wavevectors, with the long-ranged forces of the Born charges. A mode's diffusivity sums its couplings to the others by the heat flux, and we gave that sum's delta function a Gaussian's standard deviation of 1.1 meV, which is four spacings of the lower half of the modes. The modes have Bose–Einstein statistics, and the structure is frozen at every temperature. Anharmonicity, the long free paths of sound waves, any electrons' heat and a film's interfaces are left out.", "known_error": "It usually reads low, and it failed its check on films. For about 55 bulk oxide glasses at room temperature, it gave a median 0.8 of the measured value, and 0.65 to 1.1 for eight in ten. About a quarter of those were measured as diffusivities, which we multiplied by our own heat capacities. For 19 oxide and nitride films the median was 0.8 too, but that range was 0.5 to 1.6, and it predicted the changes between one laboratory's films no better than assuming none. In–Zn and In–Ga–Zn oxides read 0.45 to 0.75, and no oxide of Hf or Zr could be checked. Other temperatures are nearly unchecked, and the cold values can be much lower still, as Si₃N₄'s was at 100 K.", "at_300_k_w_per_m_k": 0.864, "along_x_y_and_z_at_300_k_w_per_m_k": [0.88, 0.876, 0.837], "by_temperature_w_per_m_k": {"100 K": 0.429, "150 K": 0.594, "200 K": 0.714, "250 K": 0.801, "300 K": 0.864, "400 K": 0.943, "500 K": 0.987, "600 K": 1.01}}, "dielectric_response": {"method": "Perturbation theory in r²SCAN+rVV10 by our DFT code, on a shifted 2×2×2 mesh, with the ions' part from the harmonic modes at Γ. One soft mode can dominate that part in a cell.", "known_error": "These weren't themselves checked against measurements. In 356 oxide cells both constants were a median 2% above those of a method in VASP, whose static constant erred by about 25% against measured oxides. That one was 1.6 to 1.8 times too high for five of nine films with much La or Zr, and only 0.4 to 0.6 of the four highest measured constants, those of Nb₂O₅, SrTa₂O₆, LaLuO₃ and a bismuth borate.", "electronic_dielectric_constant": 4.54, "static_dielectric_constant": 20.3, "mean_born_charges_e": {"Hf": 5.02, "Nb": 5.87, "O": -2.49, "Y": 4.21}}, "run_times": ["r²SCAN+rVV10 relaxation, perturbation theory with a field and Allen–Feldman sums in our DFT code (101 atoms): 783 s on 16 vCPUs (AMD EPYC)."]}